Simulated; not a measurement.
{"formula": "Ca2Pd3AlSi4", "space_group": "P-4m2", "property": "electric field gradients and quadrupole couplings", "method": {"name": "r²SCAN", "program": "our DFT code", "known_error": "In our tests on 74 crystals, 83 quadrupole couplings of various elements lay typically 10% from the measured ones, and within 25% four times in five, though small ones can be far off."}, "notes": ["The gradients are for atoms at rest. Vzz is the tensor's principal value of largest size. A coupling is the size of eQVzz/h, for the isotope's tabulated quadrupole moment Q (Stone, IAEA, INDC(NDS)-0833, 2021). A site's number counts its element's sites in the structure's order."], "caution": "Some of these results are doubtful; see the notes after them.", "structure": {"cell": {"a": 4.085, "c": 10.52}, "sites": [["Ca", "2g", 0, 0.5, 0.2535], ["Pd", "1a", 0, 0, 0], ["Pd", "2g", 0, 0.5, 0.6262], ["Al", "1b", 0.5, 0.5, 0], ["Si", "1c", 0.5, 0.5, 0.5], ["Si", "1d", 0, 0, 0.5], ["Si", "2g", 0, 0.5, 0.8569]], "relaxed_in": "r²SCAN", "starting_structure": "a calculated one from the Alexandria database"}, "values": {"sites": {"Ca": {"Vzz_1e21_V_per_m2": 1.56, "asymmetry": 0.13, "isotope": "43Ca", "quadrupole_coupling_size_MHz": 1.54, "highest_NQR_line_MHz": 0.33}, "Pd1": {"Vzz_1e21_V_per_m2": -2.04, "asymmetry": 0.0, "isotope": "105Pd", "quadrupole_coupling_size_MHz": 32.5, "highest_NQR_line_MHz": 9.74}, "Pd2": {"Vzz_1e21_V_per_m2": -3.9, "asymmetry": 0.06, "isotope": "105Pd", "quadrupole_coupling_size_MHz": 62.3, "highest_NQR_line_MHz": 18.7}, "Al": {"Vzz_1e21_V_per_m2": -1.11, "asymmetry": 0.0, "Vzz_axis": "along c", "isotope": "27Al", "quadrupole_coupling_size_MHz": 3.95, "highest_NQR_line_MHz": 1.18}, "Si1": {"Vzz_1e21_V_per_m2": -3.3, "asymmetry": 0.0}, "Si2": {"Vzz_1e21_V_per_m2": -2.72, "asymmetry": 0.0}, "Si3": {"Vzz_1e21_V_per_m2": 0.77, "asymmetry": 0.56}}}, "ground_state": {"method": "r²SCAN", "program": "our DFT code", "energy_above_hull_meV_per_atom": 50, "magnetic_order": "none"}, "notes_on_the_results": {"notes": ["By Löwdin's projections, Al's p orbital along the axis of Vzz holds 0.78 electrons, and the two across it 0.73 each on average. These counts move charge from anions to cations, so they compare only between sites with like neighbours, and to about 0.03 electron. In our tests an imbalance of under 0.2 electron followed the gradient poorly.", "The gradient at Pd1 and Pd2 is what is left of large parts that cancel. In our repeats of gradients over 0.3 × 10²¹ V/m² that passed our other checks, our DFT code's and VASP's sizes differed by over a quarter at 3 of 36 sites of Pd and 12 of 55 of Pt.", "At Ca, Pd1, Pd2, Si1, Si2 and Si3, a coarser mesh of k-points may change the gradient by up to a quarter, or by 0.04 × 10²¹ V/m² where it is small."]}, "run_times": {"this_property": ["Our DFT code, r²SCAN single point with electric field gradients (10 atoms, 2,250 k-points): 21 s on 16 vCPUs (AMD EPYC).", "Our DFT code, r²SCAN single point with electric field gradients (10 atoms, 1,024 k-points): 32 s on 4 vCPUs (AMD EPYC).", "Our DFT code, r²SCAN single point (10 atoms, 486 k-points): 24 s on 4 vCPUs (AMD EPYC).", "Together these used 9.3 vCPU-minutes."]}}